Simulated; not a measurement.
{"formula": "SrIrCu3", "space_group": "Cmcm", "property": "plasma frequency and Fermi velocity", "method": {"name": "r²SCAN", "program": "The DFT code and BoltzTraP2 26.3.1", "known_error": "In our tests on 28 metals, its plasma frequencies missed the measured ones by 13% in the median and were mostly too high, most of all in the magnets Fe and FeSn, at 1.7 and 2.6 times the measured."}, "notes": ["BoltzTraP2 interpolated the bands from 538 irreducible k-points. The sums over the Fermi surface are at 300 K, without spin–orbit coupling. The plasma frequency is Drude's, unscreened. All electrons are taken to have one mean free path λ, which isn't calculated. Correlations that make electrons heavier are left out."], "structure": {"cell": {"a": 5.666, "b": 12.092, "c": 4.978}, "sites": [["Sr", "4c", 0, 0.398, 0.25], ["Ir", "4a", 0, 0, 0], ["Cu", "4c", 0, 0.8086, 0.25], ["Cu", "8g", 0.2155, 0.1587, 0.25]], "relaxed_in": "r²SCAN", "starting_structure": "a calculated one from the Alexandria database"}, "values": {"plasma_frequency_eV": 4.07, "rms_fermi_velocity_1e5_m_per_s": 5.13, "resistivity_times_mean_free_path_1e-16_ohm_m2": 16.1, "lowest_plasma_frequency_eV": 3.06, "highest_plasma_frequency_eV": 5.5, "resistivity_times_mean_free_path_along_best_axis_1e-16_ohm_m2": 9.24, "resistivity_times_mean_free_path_along_worst_axis_1e-16_ohm_m2": 26.3}, "ground_state": {"method": "r²SCAN", "program": "dft", "energy_above_hull_meV_per_atom": 120, "magnetic_order": "none"}, "notes_on_the_results": {"notes": ["The plasma frequency is 5.50 eV along c, 3.19 along b and 3.06 along a, with a root mean square of 4.07. On their own k-mesh, these sums have 0.41 states per eV and atom at the Fermi level.", "The resistivity times λ is 9.24 × 10⁻¹⁶ Ω m² along c, 25.0 along b and 26.3 along a, with a harmonic mean of 16.1."]}, "run_times": {"this_property": ["r²SCAN single point with band energies (10 atoms, 256 k-points, bands at 83 k-points): 29 s on 4 vCPUs (Intel Xeon).", "r²SCAN single point with band energies, 4 runs (10 atoms, 256 k-points): from 19 s (bands at 538 k-points) to 32 s (bands at 218 k-points) on 16 vCPUs, summing to 98 s.", "BoltzTraP2, band interpolation and Boltzmann transport, 3 runs (10 atoms): from 3 s (6 bands, 83 irreducible k-points) to 6 s (7 bands, 538 irreducible k-points) on 4 vCPUs (AMD EPYC), summing to 14 s.", "Together these used 29 vCPU-minutes."]}}